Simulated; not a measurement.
{"defect": "a dangling bond on Ge, backed by two Si and one Ge", "passivant": "B in place of the Ge", "place": "1.4 Å into the Si₀.₂₅Ge₀.₇₅ from interface 1, relaxed Si₀.₂₅Ge₀.₇₅(001) under SiO₂", "stack": "SiO₂ on relaxed Si₀.₂₅Ge₀.₇₅(001)", "series": ["one dangling bond's passivants (at H107, a dangling bond on Ge, backed by two Si and one Ge) in a stack of SiO₂ on relaxed Si₀.₂₅Ge₀.₇₅(001), by the passivant", "B in place of the Ge on the dangling bonds in a stack of SiO₂ on relaxed Si₀.₂₅Ge₀.₇₅(001)"], "model": "The clean cell has 212 atoms and is 11.2 × 11.2 Å in the plane. It repeats 18 Å of Si₀.₂₅Ge₀.₇₅ and 12 Å of amorphous SiO₂, with no vacuum. In the plane the Si₀.₂₅Ge₀.₇₅ has r²SCAN's lattice constant (a = 5.611 Å). The alloy is ordered, but its atoms that bond to the film's anions are all Si, and those that bear H are Ge. Its band edges are those of a 16-atom cell of another order, which in r²SCAN lay within 0.06 eV (about 10% of the gap) of the mean of six random 64-atom ones. The film is one small, fully bonded network of about 2.2 g/cm³, which stands in for the glass. The channel's atoms with one, two and three bonds to O number 5, 2 and 1 at interface 1, and 4, 3 and 2 at interface 2. The cell has the bonds of a model of SiO₂ on relaxed Si₀.₅Ge₀.₅(001). That is one of 48 networks that were annealed by switching bonds under a model of springs, with four H atoms on chosen sorts of site. The learned potential PET-MAD relaxed the lowest, and r²SCAN chose among eight for a low energy, a clean gap, a small field in the channel and a usual density. The cell was aged until 47 anneals and pushes with PET-MAD proposed nothing that r²SCAN put 0.01 eV lower. r²SCAN then relaxed its atoms and its period. A real interface has many local structures, and this is only one. The alloy's order has two planes of pure Ge and two of half Ge in turn, which a trend with depth will follow.", "method": "Plane-wave PAW DFT in our DFT code, with waves that fade out about a cutoff of 510 eV and end at 561, the one k-point (¼, ¼, ¼) and 0.01 eV of Gaussian smearing. The meta-GGA r²SCAN and the screened hybrid HSE06 each relaxed all the atoms, at a fixed lattice. The learned potential PET-MAD, which knows no charge, relaxed 12 starts of the bare defect and 17 with the passivant, and proposed their forms. Rough neutral single points, and then the relaxed states' orbitals, suggested which charges could be stable with the Fermi level between about -1.6 and 2.5 eV on HSE06's scale below. No charge past ±4 was tried, nor past ±2 in a cell that differs from the clean one only by an O atom or an added H. r²SCAN relaxed the likeliest forms, and any that were built by rule, with the charge +1, 0 or −1 when bare and +2, +1, 0, −1 or −2 with the passivant. HSE06 relaxed the lowest of them, and further starts. Each charge's lowest state was then solved again with a free spin and a search for lower electronic states. A charge counts only if it stays at the defect, and its periodic images are removed by this study's own solution of Komsa and Pasquarello's model for layered dielectrics. The single points are only of the charges that HSE06 holds. So small a cell can't show a shallow level. A layer's band edges are calculated apart, in the same functional on a k-mesh, and lined up by the potential at its inner atoms. They are the bulk material's, and lack a thin layer's confinement, though a monolayer's are those of the lone sheet. A crystal's have r²SCAN's shift from spin–orbit coupling, which nothing else has, and a glass's lie in the tails of its bands. No energy has vibrations or temperature.", "known_errors": "Against 10 measured activation energies of H₂'s reaction with dangling bonds and of the H's loss, with zero-point terms, HSE06 was 0.35 eV off on average (16% of their size). That missed our marks, but beat predicting no change between like cases. The others' mean misses were: HISS 0.36 eV (17%), r²SCAN 0.39 eV (18%). At the Si and Ge of a channel, its barriers counted from H₂ in the gas were on average 0.33 eV too low (21%), and its energies to free an H atom 0.48 eV too high (18%). Some of the measured barriers count from H₂ dissolved in the oxide, which could move that first error by 0.1 eV (6%) either way. Those are all in Si, SiGe, SiC or SiO₂, and no other material's, passivant's or step's energy was checked. r²SCAN's anharmonic X–H stretches were on average 2.6% from 12 measured ones, some of them on free surfaces. That failed our check, as it did no better between like cases than predicting no change. Against 10 measured levels of dangling bonds at Si and SiC under SiO₂, HSE06 was 0.58 eV off on average (28% of the gap). That failed our check, as it did no better between like cases than predicting no change. On Si its +1/0 levels were on average 0.31 eV too low (28%), and its 0/−1 levels 0.13 eV too high (12%). On SiC those of a C adatom over a second-layer C, which may not be the measured centre, were 2.01 eV too high (62%). Against 46 measured levels of main-group defects in bulk crystals, placed in the middle of such stacks' channels, HSE06 gave a value for 43, and was 0.13 eV off on average (7% of the gap). That missed our marks, but beat predicting no change between like cases. Against 24 measured levels of transition metals placed likewise, HSE06 was 0.18 eV off on average (13% of the gap). That passed our check. Against 9 measured levels in insulators, which are less surely assigned, HSE06 gave a value for 7, and was 0.54 eV off on average (8% of the insulator's calculated gap), mostly too low. That missed our marks, but beat predicting no change between like cases. Against 36 measured valence offsets at insulators, HSE06 was 0.73 eV off on average (36% of their size), mostly too low. That missed our marks, but beat predicting no change between like cases. HSE06's isotropic hyperfine couplings were a median of 22% from 9 measured ones. That missed our marks, but beat predicting no change between like cases. This stack's HSE06 barrier for electrons from Si₀.₂₅Ge₀.₇₅ into amorphous SiO₂, as a mean over its interfaces, is 0.81 eV (26%) under one laboratory's measurement. A 4×4 k-mesh moved r²SCAN's formation energies of seven defects by up to 0.03 eV (about 1%) in a stack on Si that is 12 Å wide, and a Si vacancy's by 0.18 eV (about 5%) in one of 11 Å. The search for forms had one round unless the method says two, and it can miss a lower one, above all in a glass. After one round, a harder search put some charge over 0.1 eV lower in r²SCAN in 18 of 70 random defects, by 0.55 eV on average (19% of those formation energies) and up to 1.3. After two, a third round did so in 8 of 50 others, by 0.47 eV on average (23% of those formation energies) and up to 1.0. A state with fewer than two unpaired electrons had our DFT code's light search for lower electronic states, and its standard one lowered none of 180 such states. In 139 defects, VASP's r²SCAN levels on the same structures differed by 0.02 eV on average (0.8% of the first layer's HSE06 gap). In 73 cases drawn at random, a wider search from another seed found a passivated form over 0.1 eV lower in r²SCAN for 21, by up to 3.44 eV (74% of its binding energy). In 69 cases, VASP's r²SCAN binding energy on the same structures differed by 0.03 eV on average (0.5%).", "notes": ["Bare: At a level outside the gap of Si₀.₂₅Ge₀.₇₅, one of the two charges would in time give its carrier to those bands. It stays at the defect here, since this thin cell's gap is wider or its own atoms hold it."], "conventions": "Edges, levels and orbitals count from each functional's own valence edge of Si₀.₂₅Ge₀.₇₅, where that layer comes nearest to the bare defect. A built-in field makes that edge vary with depth, which moves any energy that changes the charge. A binding energy is what it takes to remove the passivant, and a reaction energy is negative where passivation gives energy off. A solid element has its r²SCAN structure, a dense k-mesh, and no spin unless it's Cr, Mn, Fe, Co or Ni. An energy at an edge or at mid-gap has the Fermi level there in Si₀.₂₅Ge₀.₇₅, and each defect in its lowest held charge. Atoms keep their numbers in the clean stack, added ones follow those, and z runs across the layers. Each near atom is at its periodic image nearest the defect, so a bond may cross the cell's edge. An IAO charge is an atom's charge in our DFT code's intrinsic atomic orbitals.", "band_edges_eV": {"HSE06": {"Si₀.₂₅Ge₀.₇₅": {"valence": 0.0, "conduction": 0.83}, "amorphous SiO₂": {"valence": -4.36, "conduction": 3.12}}, "HISS": {"Si₀.₂₅Ge₀.₇₅": {"valence": 0.0, "conduction": 1.11}, "amorphous SiO₂": {"valence": -4.92, "conduction": 3.62}}, "TASK": {"Si₀.₂₅Ge₀.₇₅": {"valence": 0.0, "conduction": 0.82}, "amorphous SiO₂": {"valence": -4.1, "conduction": 4.4}}, "r²SCAN": {"Si₀.₂₅Ge₀.₇₅": {"valence": 0.0, "conduction": 0.48}, "amorphous SiO₂": {"valence": -3.72, "conduction": 2.64}}, "G₀W₀ from HSE06, in the bulk crystal, on HSE06's scale, with no like correction to the defect's levels": {"known_error": "G₀W₀'s edges aren't shown to be better than the hybrids'. It has no vertex terms or vibrations, its gap of Si is 1.41 eV, or 26% over the 1.12 measured at room temperature, and a start from r²SCAN made seven crystals' gaps 6 to 15% narrower.", "Si₀.₂₅Ge₀.₇₅": {"valence": -0.53, "conduction": 0.48}}}, "reaction_energy_at_mid-gap_eV": {"exchanging atoms with α-rhombohedral B and Ge": {"HSE06": 0.58, "HISS": 0.65, "r²SCAN": 0.57}}, "effect on the gap of Si₀.₂₅Ge₀.₇₅": {"bare, it has a deep level in the gap; with the passivant, it has a deep level in the gap": ["HSE06", "HISS", "TASK", "r²SCAN"]}, "lowest_held_charges_as_the_Fermi_level_rises_through_that_gap": {"bare": {"HSE06": ["0", "−1"], "HISS": ["+1", "0", "−1"], "TASK": ["0", "−1"], "r²SCAN": ["0", "−1"]}, "passivated": {"HSE06": ["0", "−1"], "HISS": ["0", "−1"], "TASK": ["0", "−1"], "r²SCAN": ["0", "−1"]}}, "charge_transition_levels_eV": {"bare": {"+1/0": {"HSE06": -0.04, "HISS": 0.05, "TASK": -0.32, "r²SCAN": -0.28}, "0/−1": {"HSE06": 0.51, "HISS": 0.78, "TASK": 0.41, "r²SCAN": 0.29}}, "passivated": {"0/−1": {"HSE06": 0.69, "HISS": 0.91, "TASK": 0.61, "r²SCAN": 0.41}}}, "agreement_of_the_functionals": {"all_give_the_reaction_with_the_elements_one_sign": true}, "bare_at_mid-gap_in_HSE06": [{"charge": "0", "net_spin_moment_mu_B": 1, "atoms": [{"atom": "Ge100", "bonds_angstrom": {"Si92": 2.375, "Si97": 2.433, "Ge93": 2.45}, "bond_angles_degrees": [102.0, 108.6, 120.0], "iao_charge": -0.05, "iao_charge_in_the_clean_stack": 0.01}], "largest_move_of_a_host_atom_angstrom": {"within 5 Å": 0.08, "beyond": 0.05}, "hirshfeld_spins": {"Ge100": 0.53}, "hyperfine_couplings_MHz": [{"atom": "Ge100", "isotope": "Ge-73", "isotropic": -133.5, "principal_values": [-187.8, -106.5, -106.4]}, {"atom": "Si97", "isotope": "Si-29", "isotropic": -15.4, "principal_values": [-23.1, -11.9, -11.0]}, {"atom": "Ge83", "isotope": "Ge-73", "isotropic": -17.0, "principal_values": [-19.3, -16.0, -15.5]}, {"atom": "Ge82", "isotope": "Ge-73", "isotropic": -14.9, "principal_values": [-16.7, -14.4, -13.7]}], "localised_orbitals": [{"eV": -0.35, "spin": "up", "filling": 1.0, "share_on_the_near_atoms": 0.7, "largest_shares": {"Ge100": 0.37, "Si92": 0.06, "Ge93": 0.06}}, {"eV": 0.93, "spin": "down", "filling": 0.0, "share_on_the_near_atoms": 0.67, "largest_shares": {"Ge100": 0.34, "Si92": 0.06}}], "included_correction_for_periodic_images_eV": 0.0}], "passivated_in_HSE06": [{"charge": "0", "net_spin_moment_mu_B": 0, "atoms": [{"atom": "B213", "bonds_angstrom": {"Si92": 2.024, "Si97": 2.078, "Ge93": 2.107}, "bond_angles_degrees": [111.5, 117.2, 128.5], "iao_charge": -0.41}], "new_bonds_angstrom": {"Si92–B213": 2.02, "Ge93–B213": 2.11, "Si97–B213": 2.08}, "largest_move_of_a_host_atom_angstrom": {"within 5 Å": 0.34, "beyond": 0.23}, "localised_orbitals": [{"eV": 0.85, "spin": "both", "filling": 0.0, "share_on_the_near_atoms": 0.67, "largest_shares": {"B213": 0.35}}], "included_correction_for_periodic_images_eV": 0.0, "near_atoms_angstrom": {"B213": [0.0, 0.0, 0.0], "Si92": [-0.85, -1.77, -0.5], "Si97": [-1.43, 1.41, 0.52], "Ge93": [1.93, 0.71, -0.47], "O195": [-1.54, 1.28, 2.17], "Ge82": [0.68, 2.26, -1.98], "Ge83": [-2.23, -0.56, -2.09], "O183": [0.82, 2.32, 2.54], "Ge74": [-0.75, 0.85, -3.41], "Si90": [-0.75, 3.52, -0.5], "Ge89": [-3.52, 0.82, -0.55], "Ge84": [0.5, -3.3, -1.84], "Si99": [-2.75, -2.64, 0.74], "Si117": [-0.66, 2.22, 3.15], "O201": [2.81, -2.02, 1.87], "Ge87": [3.4, -0.63, -1.9], "Si101": [3.51, 2.18, 0.77]}}, {"charge": "−1", "net_spin_moment_mu_B": 1, "atoms": [{"atom": "B213", "bonds_angstrom": {"Si92": 1.994, "Si97": 2.016, "Ge93": 2.077}, "bond_angles_degrees": [110.3, 117.1, 128.3], "iao_charge": -0.68}], "new_bonds_angstrom": {"Si92–B213": 1.99, "Ge93–B213": 2.08, "Si97–B213": 2.02}, "largest_move_of_a_host_atom_angstrom": {"within 5 Å": 0.31, "beyond": 0.22}, "hirshfeld_spins": {"B213": 0.42, "Si97": 0.08}, "hyperfine_couplings_MHz": [{"atom": "B213", "isotope": "B-11", "isotropic": 54.9, "principal_values": [26.2, 26.2, 112.2]}, {"atom": "Ge83", "isotope": "Ge-73", "isotropic": -45.9, "principal_values": [-47.8, -45.7, -44.3]}, {"atom": "Si92", "isotope": "Si-29", "isotropic": 38.7, "principal_values": [36.4, 38.4, 41.3]}, {"atom": "Si97", "isotope": "Si-29", "isotropic": 35.0, "principal_values": [27.0, 37.9, 40.0]}], "localised_orbitals": [{"eV": 0.57, "spin": "up", "filling": 1.0, "share_on_the_near_atoms": 0.73, "largest_shares": {"B213": 0.39}}], "included_correction_for_periodic_images_eV": 0.02}], "charges_tried_and_not_held_with_the_passivant": {"HSE06": {"−2": "an electron lay in the stack's own empty states, wholly or in part"}, "r²SCAN": {"+2": "a hole lay in the stack's own filled states, wholly or in part", "−2": "an electron lay in the stack's own empty states, wholly or in part"}}, "run_times": ["r²SCAN relaxation in our DFT code, 10 runs (211 to 212 atoms): 55 to 170 s each on 16 vCPUs (AMD EPYC).", "search of the defect's forms with the learned potential PET-MAD, 2 runs (211 atoms): 108 to 264 s each on 16 vCPUs (AMD EPYC, Intel Xeon).", "r²SCAN single point with a search for lower states in our DFT code, 4 runs (211 to 212 atoms): 116 to 162 s each on 16 vCPUs (AMD EPYC).", "r²SCAN rough single points on the proposed forms in our DFT code, 5 runs (211 atoms): 26 to 95 s each on 16 vCPUs (AMD EPYC, Intel Xeon).", "HSE06 relaxation in our DFT code (212 atoms): 328 s on 16 vCPUs (AMD EPYC).", "HSE06 single point with a search for lower states in our DFT code, 4 runs (211 to 212 atoms): 37 to 40 s each on one H200.", "HSE06 relaxation in our DFT code, 3 runs (211 atoms): 20 s each on one H200.", "HISS single point with a search for lower states in our DFT code, 3 runs (211 atoms): 56 to 77 s each on one H200.", "HISS single point with a search for lower states in our DFT code, 3 runs (211 to 212 atoms): 55 to 64 s each on one H100.", "TASK single point with a search for lower states in our DFT code, 4 runs (211 to 212 atoms): 139 to 318 s each on 16 vCPUs (AMD EPYC).", "r²SCAN relaxation in our DFT code, 18 runs (211 atoms): 12 to 28 s each on one H100.", "r²SCAN single point with a search for lower states in our DFT code, 5 runs (211 atoms): 14 to 37 s each on one H100.", "HSE06 relaxation in our DFT code, 3 runs (211 atoms): 15 to 25 s each on one H100.", "HSE06 single point with a search for lower states in our DFT code, 3 runs (211 atoms): 38 to 64 s each on one H100.", "TASK single point with a search for lower states in our DFT code, 2 runs (211 atoms): 13 to 15 s each on one H100."]}